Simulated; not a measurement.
{"formula": "Na6PdAu2", "space_group": "R-3m", "property": "plasma frequency and Fermi velocity", "method": {"name": "r²SCAN", "program": "The DFT code and BoltzTraP2 26.3.1", "known_error": "In our tests on 28 metals, its plasma frequencies missed the measured ones by 13% in the median and were mostly too high, most of all in the magnets Fe and FeSn, at 1.7 and 2.6 times the measured."}, "notes": ["BoltzTraP2 interpolated the bands from 826 irreducible k-points. The sums over the Fermi surface are at 300 K, without spin–orbit coupling. The plasma frequency is Drude's, unscreened. All electrons are taken to have one mean free path λ, which isn't calculated. Correlations that make electrons heavier are left out."], "structure": {"cell": {"a": 4.987, "c": 29.912}, "sites": [["Na", "6c", 0, 0, 0.1913], ["Na", "6c", 0, 0, 0.3037], ["Na", "6c", 0, 0, 0.4157], ["Pd", "3a", 0, 0, 0], ["Au", "6c", 0, 0, 0.0894]], "relaxed_in": "r²SCAN", "starting_structure": "a calculated one from the Alexandria database"}, "values": {"plasma_frequency_eV": 3.96, "rms_fermi_velocity_1e5_m_per_s": 6.51, "resistivity_times_mean_free_path_1e-16_ohm_m2": 21.9, "lowest_plasma_frequency_eV": 3.36, "highest_plasma_frequency_eV": 4.94, "resistivity_times_mean_free_path_along_best_axis_1e-16_ohm_m2": 13.9, "resistivity_times_mean_free_path_along_worst_axis_1e-16_ohm_m2": 30.6}, "ground_state": {"method": "r²SCAN", "program": "dft", "energy_above_hull_meV_per_atom": 20, "magnetic_order": "none"}, "notes_on_the_results": {"notes": ["The plasma frequency is 3.36 eV in the ab plane and 4.94 along c, with a root mean square of 3.96. On their own k-mesh, these sums have 0.34 states per eV and atom at the Fermi level.", "The resistivity times λ is 30.6 × 10⁻¹⁶ Ω m² in the ab plane and 13.9 along c, with a harmonic mean of 21.9."]}, "run_times": {"this_property": ["r²SCAN single point with band energies (9 atoms, 256 k-points, bands at 49 k-points): 21 s on 4 vCPUs (Intel Xeon).", "r²SCAN single point with band energies, 6 runs (9 atoms, 256 k-points): from 5 s to 20 s (both of those: bands at 320 k-points) on 16 vCPUs, summing to 56 s.", "BoltzTraP2, band interpolation and Boltzmann transport, 4 runs (9 atoms, 3 bands): from 5 s (132 irreducible k-points) to 10 s (826 irreducible k-points) on 4 vCPUs (Intel Xeon), summing to 27 s.", "Together these used 18 vCPU-minutes."]}}